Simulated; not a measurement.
{"fragment": "CH3C(O)2CHC(CH3)O", "formula": "C5H7O3", "face": "Mo(321)", "about": "Part of a network of reactions for the thermal atomic layer deposition of Mo on itself. The slab was cut from the crystal at rev-vdW-DF2's lattice (a = 3.149 Å), and is 8.2 Å thick, with its lowest 45% of atoms held. It has narrow (110) terraces, between close-packed steps. In rev-vdW-DF2's tests of this slab with Cl, CO and an adatom, a finer k-mesh than the energies' moved an energy of adsorption by up to 0.02 eV (0.9%), a wider cell (where the site was the same) by 0.010 eV (0.5%), and more held layers by 0.007 eV (0.4%), where the percentages are of those energies' mean size.", "method": "Plane-wave PAW DFT. rev-vdW-DF2 made the structures and vibrations, from starts that learned potentials proposed, and r²SCAN+rVV10, optB88-vdW and RPBE are single points on those structures. optB88-vdW is close kin to rev-vdW-DF2, so their agreement shows little, and RPBE has no dispersion, so it binds large fragments too weakly. A star marks what is adsorbed. Each fragment is alone in its cell on a clean face, where a film that grows is crowded and rough. Energies are electronic, with no zero-point energy unless they say so. The slab is Mo66, with its lowest 30 atoms held, in a cell of 1.11 nm² by 25 Å, with a dipole correction. Its k-mesh is 2×2 shifted for structures and 3×3 for energies, which are extrapolated from a Gaussian smearing of 0.2 eV. Each energy had a search for lower electronic states. rev-vdW-DF2's also tested for a magnet, and the other methods have spin only where it found one. Free molecules and solids were relaxed in rev-vdW-DF2 too, in cells and meshes of their own, and each method has one cutoff for them and the slab. Atoms count as bonded within 1.22 times the sum of their covalent radii plus 0.1 Å, and hollows of different stacking aren't told apart. Wavenumbers are with the slab held still, so by the reduced mass the stretch of a bond to one of its atoms is too low, by up to about half where that atom is much the lighter.", "search": "The learned potential PET-MAD relaxed 112 starts, which were made by docking it at random sites. It then tried 96 changes to the lowest. Another learned potential relaxed 144 more starts. DFT relaxed 5 of the proposed structures.", "known_errors": ["Against 9 binding energies of H, O and small molecules on Ru, Rh and Ir, derived from measurements, the mean absolute error was 0.33 eV (29% of the mean size) in rev-vdW-DF2, 0.49 (43%) in r²SCAN+rVV10, 0.33 (29%) in optB88-vdW and 0.29 (25%) in RPBE. In rev-vdW-DF2, all of them were too strong. RPBE's error is mostly that of NH₃ and two alkanes, which it binds too weakly or not at all. In rev-vdW-DF2, 7 differences between them of over 0.2 eV (0.61 on average) were 25% off, and 100% had the right sign. So rev-vdW-DF2 missed our pass mark (0.2 eV and 25%, with differences under 50% off and 85% right in sign). Trends between faces are barely tested. No measured case had a halogen, a precursor or a large ligand, or was on Mo or a compound.", "A random 75 early fragments were searched again, about three times as hard and from another seed. In rev-vdW-DF2 that found a state over 0.1 eV lower (3% of a mean formation energy) in 6 of them, by at most 0.8 eV. The larger ones among them had had about 50 to 65 starts on PET-MAD, where later ones have 112."], "first_starts_that_became_something_else_on_PET-MAD": {"acac* + O*": 26, "cyclo[C(CH3)(O)CH(C(CH3)(O))O]*": 3, "CH3C(O)CHOC(CH3)O*": 1, "cyclo[C(CH3)(O)CHC(CH3)(O)O]*": 1, "others": 3}, "formation_energy_eV": {"reaction": "5 CH4(g) + 3 H2O(g) → CH3C(O)2CHC(CH3)O* + 9.5 H2(g)", "rev-vdW-DF2": 1.38, "r²SCAN+rVV10": 1.65, "optB88-vdW": 1.11, "RPBE": 4.01, "range": "2.90 eV, 142% of their mean size (0.54 eV without RPBE)", "signs": "agree"}, "in_rev-vdW-DF2": {"bonded": "O to 2 Mo (×3)", "bonds_to_the_slab_Å": {"O6–Mo(s)": [2.11, 2.13], "O14–Mo(s)": [2.09, 2.14], "O15–Mo(s)": [2.12, 2.18]}, "own_bonds_Å": {"C1–C5": 1.5, "C5–O6": 1.37, "C5–C7": 1.35, "C7–C9": 1.5, "C9–C10": 1.52, "C9–O14": 1.45, "C9–O15": 1.46}, "bader_charge_e": -1.81, "bader_charges_e": {"C1": 0.03, "C5": 0.5, "O6": -1.16, "C7": -0.02, "C9": 0.84, "C10": 0.03, "O14": -1.07, "O15": -1.07}, "work_function_eV": {"clean": 4.45, "with_it": 3.96}, "d_band_centre_of_the_bonded_atoms_when_clean_eV": -0.17, "largest_move_of_a_slab_atom_Å": 0.21, "wavenumbers_cm-1": "70 102 114 166 191 196 231 235 237 286 355 373 429 443 519 526 551 603 645 668 763 786 886 949 1010 1021 1038 1053 1182 1184 1308 1347 1357 1414 1420 1423 1427 1631 2922 2931 2978 3010 3032 3043 3099", "poses_and_their_eV_above_it_on_the_structures_mesh": [["O to 2 Mo (×3)", 0.0], ["C to 2 Mo (×2); O to 2 Mo (×3); C to 1 Mo", 0.1], ["C to 1 Mo; O to 2 Mo (×2); C to 2 Mo; O to 3 Mo", 0.17], ["C to 1 Mo; O to 2 Mo (×2); C to 2 Mo; H to 1 Mo; O to 3 Mo", 0.18]], "structure_Å": "C1 0.00 0.00 3.65; H2 0.46 -0.83 3.09; H3 -0.54 -0.41 4.52; H4 0.82 0.65 4.01; C5 -0.92 0.77 2.76; O6 -0.28 1.34 1.69; C7 -2.24 0.91 2.97; H8 -2.66 0.42 3.85; C9 -3.22 1.65 2.11; C10 -4.49 1.99 2.88; H11 -4.25 2.64 3.73; H12 -4.96 1.06 3.24; H13 -5.20 2.51 2.21; O14 -2.64 2.88 1.60; O15 -3.60 0.84 0.96; Mo(s) -1.25 2.32 0.07; Mo(s) 0.62 0.36 0.06; Mo(s) -3.38 4.12 0.08; Mo(s) -4.47 1.78 -0.72; Mo(s) -2.46 -0.09 -0.65"}, "doubts": ["Some of these results are doubtful; see the notes after them."], "notes_on_the_results": {"doubts": ["In DFT 1 of its 5 starts didn't stay whole, and the lowest of those became acac* + O*, so this minimum may be a high and short-lived one, whose energy is no guide to how strongly the face binds it."]}, "run_times": ["a search for a fragment's poses with the learned potential PET-MAD (81 atoms): 572 s on 16 vCPUs (AMD EPYC).", "relaxations with a learned potential, and not DFT (81 atoms): 24 s on one shared H100.", "rev-vdW-DF2 relaxation of a slab, 6 runs (66 to 81 atoms): 29 to 459 s each on 16 vCPUs (AMD EPYC, Intel Xeon).", "rev-vdW-DF2 single point on a slab, with a search for lower electronic states, 3 runs (66 to 81 atoms): 16 to 618 s each on 16 vCPUs (AMD EPYC).", "r²SCAN+rVV10 single point on a slab, with a search for lower electronic states, 2 runs (66 to 81 atoms): 117 to 206 s each on 16 vCPUs (AMD EPYC).", "optB88-vdW single point on a slab, with a search for lower electronic states, 2 runs (66 to 81 atoms): 36 to 60 s each on 16 vCPUs (AMD EPYC).", "RPBE single point on a slab, with a search for lower electronic states, 2 runs (66 to 81 atoms): 34 to 202 s each on 16 vCPUs (AMD EPYC, Intel Xeon).", "rev-vdW-DF2 force constants of an adsorbate by finite differences in the DFT code, 3 runs (81 atoms): 417 to 609 s each on 16 vCPUs (AMD EPYC, Intel Xeon)."]}